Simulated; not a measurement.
{"formula": "SrUO2(TeO3)2", "space_group": "C2/m", "property": "electric field gradients and quadrupole couplings", "method": {"name": "r²SCAN+rVV10", "program": "dft", "known_error": "In our tests on 74 crystals, 83 quadrupole couplings of various elements lay typically 10% from the measured ones, and within 25% four times in five, though small ones can be far off."}, "notes": ["The gradients are for atoms at rest. Vzz is the tensor's principal value of largest size. A coupling is the size of eQVzz/h, for the isotope's tabulated quadrupole moment Q (Stone, IAEA, INDC(NDS)-0833, 2021). A site's number counts its element's sites in the structure's order. The gradients are calculated with harder PAW data than usual, which can change the gradients at elements other than U by about a tenth.", "Spin–orbit coupling is left out, which can move the gradients at and beside U and Te. In our tests it moved some heavy elements' by next to nothing, and Bi's in Bi₂Se₃ by over half.", "The remaining notes are on the crystal's structure and ground state.", "Where empty 5f levels set the gap, that in r²SCAN+rVV10 can be far narrower than a hybrid functional's, and we haven't tested it against measurement.", "With spin–orbit coupling a gap in r²SCAN+rVV10 is usually too narrow, so it needn't be nearer the real one than the gap without."], "values": {"sites": {"Sr": {"Vzz_1e21_V_per_m2": 9.6, "asymmetry": 0.77, "isotope": "87Sr", "quadrupole_coupling_size_MHz": 70.8, "highest_NQR_line_MHz": 11.2}, "U": {"Vzz_1e21_V_per_m2": 90.8, "asymmetry": 0.13, "Vzz_axis": "towards a neighbouring O"}, "Te": {"Vzz_1e21_V_per_m2": -51.1, "asymmetry": 0.27}, "O1": {"Vzz_1e21_V_per_m2": 10.3, "asymmetry": 0.31, "isotope": "17O", "quadrupole_coupling_size_MHz": 6.38, "highest_NQR_line_MHz": 1.88}, "O2": {"Vzz_1e21_V_per_m2": -1.16, "asymmetry": 0.58, "isotope": "17O", "quadrupole_coupling_size_MHz": 0.716, "highest_NQR_line_MHz": 0.203}, "O3": {"Vzz_1e21_V_per_m2": 9.13, "asymmetry": 0.07, "isotope": "17O", "quadrupole_coupling_size_MHz": 5.65, "highest_NQR_line_MHz": 1.69}}}, "structure": {"cell": {"a": 13.088, "b": 5.752, "c": 5.46, "beta": 110.96}, "sites": [["Sr", "2a", 0, 0, 0], ["U", "2d", 0, 0.5, 0.5], ["Te", "4i", 0.2126, 0, 0.7227], ["O", "4i", 0.1772, 0, 0.3657], ["O", "4i", 0.4299, 0, 0.7342], ["O", "8j", 0.1109, 0.2274, 0.7534]], "relaxed_in": "r²SCAN+rVV10", "starting_structure": "a calculated one from the Alexandria database"}, "ground_state": {"method": "r²SCAN+rVV10", "program": "dft", "energy_above_hull_meV_per_atom": 28, "magnetic_order": "none"}, "run_times": {"this_property": ["r²SCAN+rVV10 single point with electric field gradients (12 atoms, 243 k-points, 800 eV cutoff): 19 s on 16 vCPUs (AMD EPYC)."]}}